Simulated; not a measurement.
{"formula": "Mn2Pd9Zn", "space_group": "P4/mmm", "property": "magnetic ground state among collinear orders", "method": {"name": "r²SCAN", "program": "dft", "known_error": "On metals of V to Ni other than oxides and halides in our tests, it told rightly whether a magnet has a net moment or is an antiferromagnet in 82 of 96, made strong magnets' net moments 14% too large on average, and gave moments to 13 of 22 that have no magnetic order. Its competing phases and elements may have used any of our builds. Put on one zero, their energies agreed within 0.13 meV per atom in nine of ten, but about one magnetic run in fifty ended in another state."}, "notes": ["The moments are spins alone, and a site's is that within a sphere whose radius is about 0.4 of its atom's shortest bond.", "A label such as Pd2 counts that element's sites, in the structure's order.", "Plain r²SCAN's moments in the antiferromagnetic metals that we tested were about right where the measured ones are large, but 1 to 2 μB too high where those are about 2 μB or less. Plain r²SCAN also gives moments, small or large, to many metals that have no magnetic order."], "caution": "Some of these results are doubtful; see the notes after them.", "structure": {"cell": {"a": 3.89, "c": 11.69}, "sites": [["Mn", "2g", 0, 0, 0.3313], ["Pd", "1c", 0.5, 0.5, 0], ["Pd", "2e", 0, 0.5, 0.5], ["Pd", "2h", 0.5, 0.5, 0.3332], ["Pd", "4i", 0, 0.5, 0.1652], ["Zn", "1a", 0, 0, 0]], "relaxed_in": "r²SCAN", "starting_structure": "a calculated one from the Alexandria database"}, "values": {"magnetic_order": "antiferromagnetic", "kind_of_order_is_decided_in_this_method": true, "net_moment_μB_per_formula_unit": 0.0, "site_moments_μB": {"Mn": [4.17, -4.17], "Pd2": [0.26, -0.26], "Pd3": [0.25, -0.25], "Pd4": [0.14, -0.14]}, "list_of_orders": [{"order": "the ground state's order (spins opposed in none of the Mn–Mn pairs at 3.89 Å, none at 3.95 Å and all at 7.75 Å)", "energy_meV_per_magnetic_atom": -9.9}, {"order": "parallel spins", "energy_meV_per_magnetic_atom": 0}, {"order": "spins opposed in none of the Mn–Mn pairs at 3.89 Å, all at 3.95 Å and none at 7.75 Å", "energy_meV_per_magnetic_atom": 12.6}, {"order": "spins opposed in none of the Mn–Mn pairs at 3.89 Å, all at 3.95 Å and all at 7.75 Å", "energy_meV_per_magnetic_atom": 14.4}, {"order": "spins opposed in all of the Mn–Mn pairs at 3.89 Å, none at 3.95 Å and all at 7.75 Å", "energy_meV_per_magnetic_atom": 61}]}, "ground_state": {"method": "r²SCAN", "program": "dft", "energy_above_hull_meV_per_atom": 19}, "notes_on_the_results": {"notes": ["By their coarse meshes of k-points, the list's energies can be several meV off.", "Spins are parallel out to 6.77 Å, and opposed in all of the Mn–Mn pairs at 7.75 Å and in none at 7.78 Å. The spins form (001) layers 4.0 to 7.7 Å apart, two up and two down.", "This is the lowest state found from 12 collinear starts. The list's distances and energies, per Mn, are from rougher runs with fewer k-points, on the structure relaxed from parallel spins. With the full k-points, and relaxed only where that promised a gain, this state lies 6.0 meV per Mn below parallel spins. Relaxing this order promised next to no gain, so its structure is the one to which the parallel start relaxed. The list leaves out further states, from +42 up."]}}